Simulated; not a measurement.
{"formula": "ScRhIrSn", "space_group": "I-4m2", "property": "relaxed structure and formation energy", "method": {"name": "r²SCAN", "program": "our DFT code", "known_error": "On alloys and other crystals with few anions or none in our tests, it missed measured formation enthalpies by 0.05 eV per atom and volumes by 1.5% on average. Its competing phases and elements may have used any of our builds. Put on one zero, their energies agreed within 0.13 meV per atom in nine of ten, but about one magnetic run in fifty ended in another state."}, "notes": ["A learned potential took the relaxation's first steps, and DFT finished it. No distortion of lower symmetry was looked for, except any that an order of spins or orbitals brings, so the crystal may be unstable against one.", "The values with spin–orbit coupling rest on a further run, with no atom moved. All the others leave it out. In our tests on six compounds, our DFT code and VASP differed by 0.01 eV per atom on average in the coupling's effect on the formation energy.", "The hull is built from a list of measured and predicted phases of these elements, in the same method. Most of those were relaxed by a learned potential and then loosely by DFT, which in a few left the potential's cell as it was.", "In our tests the cohesive energies of 22 transition metals missed by 0.4 eV per atom on average, and a compound carries its elements' errors in proportion.", "The states at the Fermi level are averaged over about 0.1 eV.", "The formation energy is relative to hcp Sc (ferromagnetic in r²SCAN, unlike the real metal; the moments lower that metal by about 40 meV per Sc atom), fcc Rh, fcc Ir and grey Sn.", "Our list of phases has no other structure of this formula, so none was compared.", "r²SCAN puts grey tin, the reference for Sn, about 0.1 eV per atom too far below white tin, the metal (against the real difference in Mehl et al., arXiv:2010.07168). So a metal's formation energy can be about 0.1 eV too high for each Sn atom, as our fit to measured intermetallics also finds, with a wide scatter. That changes its energy above the hull only where elemental Sn is a competing phase."], "values": {"formation_energy_eV_per_atom": -0.854, "energy_above_hull_meV_per_atom": 0, "cohesive_energy_eV_per_atom": 5.82, "band_gap_eV": 0.0, "states_at_fermi_level_per_eV_per_atom": 0.23, "unenhanced_sommerfeld_coefficient_mJ_per_K2_per_mol_of_atoms": 0.54, "density_g_per_cm3": 11.56, "volume_Å3_per_atom": 16.47, "magnetic_order": "none", "list_of_orders": [{"order": "parallel spins (0.5 μB on Rh and 0.4 μB on Ir)", "energy_meV_per_magnetic_atom": 0}, {"order": "spins opposed in 2/3 of the Rh–Rh pairs at 4.54 Å (0.3 μB on Rh)", "energy_meV_per_magnetic_atom": 7.6}, {"order": "spins opposed in 2/3 of the Rh–Rh pairs at 4.54 Å (0.3 μB on Rh and 0.1 μB on Ir)", "energy_meV_per_magnetic_atom": 7.6}], "formation_energy_with_spin_orbit_eV_per_atom": -0.838, "band_gap_with_spin_orbit_eV": 0.0, "states_at_fermi_level_with_spin_orbit_per_eV_per_atom": 0.24, "dimensions_of_bonding": 3, "is_polar": false, "nearest_neighbours_Å": {"Rh–Sn": 2.79, "Sc–Ir": 2.79, "Sc–Rh": 2.79}, "neighbours": {"Sc": "4 Rh at 2.79 Å, 4 Ir at 2.79 Å and 4 Sn at 3.05 Å [cuboctahedron]", "Rh": "4 Sc at 2.79 Å, 4 Sn at 2.79 Å and 4 Ir at 3.05 Å [cuboctahedron]", "Ir": "4 Sc at 2.79 Å, 4 Sn at 2.79 Å and 4 Rh at 3.05 Å [cuboctahedron]", "Sn": "4 Rh at 2.79 Å, 4 Ir at 2.79 Å and 4 Sc at 3.05 Å [cuboctahedron]"}, "lowest_mixture_of_other_formulas": [{"formula": "ScRh2Sn", "space_group": "I4/mmm", "share_of_atoms": 0.455, "formation_energy_eV_per_atom": -0.942, "structure_is_from": "OQMD"}, {"formula": "Sc2Ir3Sn2", "space_group": "R3m", "share_of_atoms": 0.318, "formation_energy_eV_per_atom": -0.841, "structure_is_by_analogy": true}, {"formula": "Sc2Ir5Sn", "space_group": "Pbam", "share_of_atoms": 0.182, "formation_energy_eV_per_atom": -0.736, "structure_is_by_analogy": true}, {"formula": "RhSn", "space_group": "Pnma", "share_of_atoms": 0.045, "formation_energy_eV_per_atom": -0.488, "structure_is_by_analogy": true}], "energy_above_that_mixture_meV_per_atom": -2}, "structure": {"cell": {"a": 4.313, "c": 7.085}, "sites": [["Sc", "2a", 0, 0, 0], ["Rh", "2c", 0, 0.5, 0.25], ["Ir", "2d", 0, 0.5, 0.75], ["Sn", "2b", 0, 0, 0.5]], "relaxed_in": "r²SCAN", "before_relaxation": {"source": "a calculated one from the Alexandria database", "space_group": "F-43m", "cell": {"a": 6.468}, "sites": [["Sc", "4a", 0, 0, 0], ["Rh", "4c", 0.25, 0.25, 0.25], ["Ir", "4d", 0.75, 0.75, 0.75], ["Sn", "4b", 0.5, 0.5, 0.5]]}}, "notes_on_the_results": {"notes": ["The crystal's relaxation began in space group F-43m with 4 atoms in the primitive cell, and didn't keep that symmetry.", "The RhSn in the mixture lies 27 meV per atom below a measured form, which is in space group P2_13 (COD 1538742).", "The relaxed crystal is itself among the listed phases, one from Alexandria.", "This is the lowest state found from nine collinear starts. The list's distances and energies, per Rh or Ir atom, are from rougher runs with fewer k-points, on the structure relaxed from parallel spins. With the two compared states relaxed and with the full k-points, this state lies 78 meV per Rh or Ir atom below parallel spins. The list leaves out the state without moments, which lies at +8.0."]}, "run_times": {"relaxation_and_ground_state": ["The learned potential PET-MAD, first guess at the structure, which DFT may not use (4 atoms): 8 s on 4 vCPUs (AMD EPYC).", "Our DFT code, r²SCAN single point, 9 runs: from 5 s (4 atoms, 5×5×5 k-mesh, spin-polarised) to 29 s (16 atoms, 128 k-points, spin-polarised, light settings) on 4 vCPUs (AMD EPYC), summing to 2.4 min.", "Our DFT code, r²SCAN single point, 2 runs (8 atoms, 1,728 k-points, spin-polarised): 21 to 27 s each on 16 vCPUs (AMD EPYC).", "Our DFT code, r²SCAN relaxation (4 atoms, 8×8×8 k-mesh, spin-polarised, 4 steps): 10 s on 4 vCPUs (AMD EPYC).", "Our DFT code, r²SCAN relaxation, 5 runs (spin-polarised): from 9 s (4 atoms, 3,456 k-points, 2 steps) to 80 s (8 atoms, 1,728 k-points, 9 steps) on 16 vCPUs (AMD EPYC), summing to 3.9 min.", "Our DFT code, r²SCAN single point, 3 runs (spin-polarised, light settings): from 10 s (4 atoms, 8×8×8 k-mesh) to 32 s (8 atoms, 256 k-points) on 4 vCPUs (AMD EPYC), summing to 70 s.", "Our DFT code, r²SCAN single point with band energies (4 atoms, 9×9×9 k-mesh, bands at 307 k-points): 12 s on 4 vCPUs (AMD EPYC).", "Our DFT code, r²SCAN single point with density of states (4 atoms, 13×13×13 k-mesh): 24 s on 4 vCPUs (AMD EPYC).", "Our DFT code, r²SCAN+SOC single point with density of states (4 atoms, 13×13×13 k-mesh): 20 s on 16 vCPUs (AMD EPYC).", "Together these used 98 vCPU-minutes."]}}